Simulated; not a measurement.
{"formula": "RbTlS4", "space_group": "P1", "property": "electric field gradients and quadrupole couplings", "method": {"name": "r²SCAN+rVV10", "program": "dft", "known_error": "In our tests on 74 crystals, 83 quadrupole couplings of various elements lay typically 10% from the measured ones, and within 25% four times in five, though small ones can be far off."}, "notes": ["The gradients are for atoms at rest. Vzz is the tensor's principal value of largest size. A coupling is the size of eQVzz/h, for the isotope's tabulated quadrupole moment Q (Stone, IAEA, INDC(NDS)-0833, 2021). A site's number counts its element's sites in the structure's order.", "Spin–orbit coupling is left out, which can move the gradients at and beside Tl. In our tests it moved some heavy elements' by next to nothing, and Bi's in Bi₂Se₃ by over half.", "We haven't compared a gradient at Tl with measurement, so the known error doesn't cover it.", "The remaining notes are on the crystal's structure and ground state.", "The gap in r²SCAN+rVV10 is typically 20 to 30% too narrow, by our tests.", "With spin–orbit coupling a gap in r²SCAN+rVV10 is usually too narrow, so it needn't be nearer the real one than the gap without."], "values": {"sites": {"Rb": {"Vzz_1e21_V_per_m2": 1.52, "asymmetry": 0.63, "Vzz_axis": "at 80° to its shortest bond (to S)", "isotope": "87Rb", "quadrupole_coupling_size_MHz": 4.92, "highest_NQR_line_MHz": 2.62}, "Tl": {"Vzz_1e21_V_per_m2": 22.4, "asymmetry": 0.65}, "S1": {"Vzz_1e21_V_per_m2": -24.5, "asymmetry": 0.6, "isotope": "33S", "quadrupole_coupling_size_MHz": 41.1, "highest_NQR_line_MHz": 21.8}, "S2": {"Vzz_1e21_V_per_m2": -25.2, "asymmetry": 0.6, "isotope": "33S", "quadrupole_coupling_size_MHz": 42.4, "highest_NQR_line_MHz": 22.4}, "S3": {"Vzz_1e21_V_per_m2": 25.5, "asymmetry": 0.15, "isotope": "33S", "quadrupole_coupling_size_MHz": 42.8, "highest_NQR_line_MHz": 21.5}, "S4": {"Vzz_1e21_V_per_m2": 24.7, "asymmetry": 0.16, "isotope": "33S", "quadrupole_coupling_size_MHz": 41.4, "highest_NQR_line_MHz": 20.8}}}, "structure": {"cell": {"a": 5.078, "b": 5.203, "c": 6.648, "alpha": 84.3, "beta": 82.47, "gamma": 79.26}, "sites": [["Rb", "1a", 0, 0, 0], ["Tl", "1a", 0.1638, 0.3723, 0.426], ["S", "1a", 0.4666, 0.7496, 0.6213], ["S", "1a", 0.4981, 0.4451, 0.8491], ["S", "1a", 0.5657, 0.5825, 0.1158], ["S", "1a", 0.8315, 0.8651, 0.5332]], "relaxed_in": "r²SCAN+rVV10", "starting_structure": "a calculated one from the Alexandria database"}, "ground_state": {"method": "r²SCAN+rVV10", "program": "dft", "energy_above_hull_meV_per_atom": 33, "magnetic_order": "none"}, "run_times": {"this_property": ["r²SCAN+rVV10 single point with electric field gradients (6 atoms, 252 k-points): 7 s on 16 vCPUs (Intel Xeon)."]}}